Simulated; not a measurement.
{"formula": "C16H18O6", "space_group": "P-1", "property": "refractive index and optical absorption", "method": {"name": "r²SCAN+rVV10 by independent particles, moved to HSE06's gap, without excitons, local fields, phonons or spin–orbit coupling", "program": "dft", "known_error": "In our tests on three crystals of molecules or rare-gas atoms the refractive index was 6 to 9% too high, partly because their relaxed cells are denser than the measured ones."}, "notes": ["Local fields, which are strong in a molecule or a molecular ion, would lower the index most along its bonds, and can halve the birefringence, though they hardly changed a carbonate's.", "The onsets rest on HSE06's gap, which is too narrow in such crystals, and leave out excitons, which lower a real edge and so take back much of that error, or reverse it. In our two tests, that gap lay 0.3 and 0.4 eV above the measured edge of absorption.", "Coordinates of k are in the reciprocal axes of the conventional cell.", "The remaining notes are on the crystal's structure and ground state.", "In a crystal of molecules, the gap in r²SCAN+rVV10 was typically 35 to 45% narrower than by G₀W₀ in our tests."], "values": {"refractive_index_at_long_wavelengths": 1.8, "electronic_permittivity": 3.32, "refractive_index_at_589_nm": 1.91, "refractive_index_at_589_nm_by_polarisation": {"at 45° from a": 1.52, "at 31° from b": 1.82, "another way at 45° from a": 2.37}, "birefringence_at_long_wavelengths": 0.617, "birefringence_at_589_nm": 0.844, "abbe_number": 8.2, "onset_of_direct_absorption_at_1_per_μm_eV": 3.27, "onset_above_band_gap_eV": 0.2, "onset_of_direct_absorption_at_10_per_μm_eV": 3.27, "direct_absorption_at_589_nm_per_μm": 0, "efficiency_of_an_ideal_solar_cell_0.5_μm_thick_by_direct_absorption_percent": 1.8}, "structure": {"cell": {"a": 4.741, "b": 5.569, "c": 13.343, "alpha": 102.32, "beta": 93.86, "gamma": 91.8}, "sites": [["C", "2i", -0.0138, 0.3373, 0.1839], ["C", "2i", 0.121, 0.1212, 0.1602], ["C", "2i", 0.2044, 0.6266, 0.7356], ["C", "2i", 0.3162, 0.2564, 0.5361], ["C", "2i", 0.3159, 0.0628, 0.0787], ["C", "2i", 0.3413, 0.2067, 0.0055], ["C", "2i", 0.4982, 0.3478, 0.635], ["C", "2i", 0.4774, 0.8544, 0.072], ["H", "2i", 0.0611, -0.0016, 0.7386], ["H", "2i", 0.0252, 0.4867, 0.1461], ["H", "2i", 0.1715, 0.396, 0.5219], ["H", "2i", 0.1933, 0.0903, 0.5402], ["H", "2i", 0.2136, 0.3652, 0.0073], ["H", "2i", 0.4486, 0.2135, 0.4713], ["H", "2i", 0.3693, 0.7943, 0.3456], ["H", "2i", 0.3706, 0.4894, 0.367], ["H", "2i", 0.4666, 0.7452, 0.1298], ["O", "2i", 0.0809, 0.9423, 0.2105], ["O", "2i", 0.2585, 0.7807, 0.6839], ["O", "2i", 0.3215, 0.4072, 0.7208]], "relaxed_in": "r²SCAN+rVV10", "starting_structure": "a measured one from the Crystallography Open Database"}, "ground_state": {"method": "r²SCAN+rVV10", "program": "dft", "energy_above_hull_meV_per_atom": 178, "magnetic_order": "none"}, "notes_on_the_results": {"notes": ["Every transition is moved up by 0.67 eV, which makes the least direct gap 3.27 eV, as in HSE06. The band gap in HSE06 is 3.07 eV, and without phonons nothing is absorbed between the two.", "The transition across r²SCAN+rVV10's least direct gap, at the zone-boundary point k = (0.5, −0.5, 0), is allowed: its Kane energy 2|p|²/m is 2.01 eV, as a mean over polarisations.", "Some polarisation reaches 1 per μm at 3.27 eV, but from 3.64 to 3.80 eV none does, and only at 4.71 eV do they all. The first polarisation lies at 36° from a and the last at 46° from b, 80° apart. In between, the strongest absorption falls back to 0.00 per μm, at 3.68 eV.", "Up to 10 eV, the mean ε₂, smoothed by 0.1 eV, has 7 peaks, of which the lowest in energy and the most prominent are 8.7 at 3.4 eV, 3.0 at 5.1 eV, 1.3 at 5.9 eV and 1.2 at 7.4 eV.", "The mean indices, the absorption, its onsets and the efficiency are from n and k averaged over the three principal polarisations, whose permittivities are the eigenvalues of the complex tensor. The electronic permittivity is the mean of those eigenvalues in the static limit, and so needn't be the mean index squared.", "Sunlight (AM1.5G) offers 1.5 mA/cm² above the band gap of 3.07 eV, of which a film 500 nm thick on a mirror, with no reflection at its front, absorbs 0.7 by direct transitions. With only the radiative loss of a perfect absorber with that gap, a film's efficiency would be 1.8%.", "At photon energies where a polarisation has a negative ε₁ and an ε₂ under 0.05, it reflects light and hardly absorbs it, so its k counts as zero in the absorption, the onsets and the efficiency. That holds for a uniform film, and for these smeared lines, which have no far tails. Lines with tails could absorb much of that light, and so could a film of very fine grains, unless all three ε₁ are negative. Counting that k would raise the efficiency from 1.8 to 2.3%.", "The remaining notes are on the crystal's structure and ground state.", "Its volume ends 9% smaller than in the measured structure from which it began. The calculation leaves out thermal and zero-point expansion."]}, "run_times": {"this_property": ["HSE06 single point with band energies (40 atoms, 32 k-points, bands at 6 k-points): 26 s on 16 vCPUs (AMD EPYC).", "r²SCAN+rVV10 single point with independent-particle optics (40 atoms, 50 k-points, 148 bands, k·p interpolation between the k-points): 23 s on 16 vCPUs (AMD EPYC).", "r²SCAN+rVV10 single point with independent-particle optics (40 atoms, 50 k-points, 1 k-point for the optics, 55 empty bands): 17 s on 16 vCPUs (AMD EPYC).", "Together these used 18 vCPU-minutes."]}}